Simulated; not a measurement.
{"formula": "SrCaCu2Ge2", "space_group": "P-3m1", "property": "relaxed structure and formation energy", "method": {"name": "r²SCAN", "program": "dft", "known_error": "On alloys and other crystals with few anions or none in our tests, it missed measured formation enthalpies by 0.05 eV per atom and volumes by 1.5% on average. Its competing phases and elements may have used any of our builds. Put on one zero, their energies agreed within 0.13 meV per atom in nine of ten, but about one magnetic run in fifty ended in another state."}, "notes": ["A learned potential took the relaxation's first steps, and DFT finished it. No distortion of lower symmetry was looked for, except any that an order of spins or orbitals brings, so the crystal may be unstable against one.", "The hull is built from a list of measured and predicted phases of these elements, in the same method. Most of those were relaxed by a learned potential and then loosely by DFT, which in a few left the potential's cell as it was.", "In our tests the cohesive energies of 22 transition metals missed by 0.4 eV per atom on average, and a compound carries its elements' errors in proportion.", "The states at the Fermi level are averaged over about 0.1 eV.", "The formation energy is relative to fcc Sr (ferromagnetic in r²SCAN, unlike the real metal; the moments lower that metal by about 8 meV per Sr atom), fcc Ca, fcc Cu and diamond Ge.", "Our list of phases has no other structure of this formula, so none was compared."], "caution": "Some of these results are doubtful; see the notes after them.", "values": {"formation_energy_eV_per_atom": -0.472, "energy_above_hull_meV_per_atom": 27, "cohesive_energy_eV_per_atom": 3.71, "band_gap_eV": 0.0, "states_at_fermi_level_per_eV_per_atom": 0.62, "unenhanced_sommerfeld_coefficient_mJ_per_K2_per_mol_of_atoms": 1.47, "density_g_per_cm3": 5.05, "volume_Å3_per_atom": 21.94, "magnetic_order": "ferromagnetic", "kind_of_order_is_decided_in_this_method": false, "net_moment_μB_per_formula_unit": 0.45, "dimensions_of_bonding": 3, "is_polar": false, "nearest_neighbours_Å": {"Cu–Ge": 2.4, "Ca–Cu": 3.17, "Sr–Ge": 3.32}, "neighbours": {"Sr": "6 Ge at 3.32 Å and 6 Cu at 3.35 Å", "Ca": "6 Cu at 3.17 Å and 6 Ge at 3.19 Å", "Cu": "3 Ge at 2.40 Å, 3 Ca at 3.17 Å and 3 Sr at 3.35 Å", "Ge": "3 Cu at 2.40 Å, 3 Ca at 3.19 Å and 3 Sr at 3.32 Å"}, "lowest_mixture_of_other_formulas": [{"formula": "CaCuGe", "space_group": "Pnma", "share_of_atoms": 0.333, "formation_energy_eV_per_atom": -0.515, "structure_is_from": "the Materials Project"}, {"formula": "Sr2CuGe3", "space_group": "Fmmm", "share_of_atoms": 0.333, "formation_energy_eV_per_atom": -0.617, "structure_is_from": "Alexandria"}, {"formula": "SrCaGe", "space_group": "Pnma", "share_of_atoms": 0.167, "formation_energy_eV_per_atom": -0.728, "structure_is_from": "the Materials Project"}, {"formula": "Cu", "share_of_atoms": 0.167}], "energy_above_that_mixture_meV_per_atom": 27}, "structure": {"cell": {"a": 4.152, "c": 8.82}, "sites": [["Sr", "1a", 0, 0, 0], ["Ca", "1b", 0, 0, 0.5], ["Cu", "2d", "1/3", "2/3", 0.265], ["Ge", "2d", "1/3", "2/3", 0.739]], "relaxed_in": "r²SCAN", "before_relaxation": {"source": "a calculated one from the Alexandria database", "space_group": "P-3m1", "cell": {"a": 4.169, "c": 8.995}, "sites": [["Sr", "1a", 0, 0, 0], ["Ca", "1b", 0, 0, 0.5], ["Cu", "2d", "1/3", "2/3", 0.2648], ["Ge", "2d", "1/3", "2/3", 0.7405]]}}, "notes_on_the_results": {"notes": ["The magnetic order is undecided, since the lowest states are too close to rank with confidence. DFT often gives a metal weak moments that the real one lacks, so this one's may not be real."]}, "run_times": {"relaxation_and_ground_state": ["The learned potential PET-MAD, first guess at the structure, which DFT may not use (6 atoms): 11 s on 4 vCPUs (AMD EPYC).", "r²SCAN single point, 13 runs: from 6 s (6 atoms, 243 k-points, light settings) to 25 s (6 atoms, 882 k-points, spin-polarised) on 4 vCPUs (AMD EPYC), summing to 3.0 min.", "r²SCAN single point, 2 runs (12 atoms, 200 k-points, spin-polarised, light settings): 15 to 19 s each on 16 vCPUs (AMD EPYC).", "r²SCAN relaxation, 6 runs (6 atoms): from 11 s (882 k-points, 4 steps) to 22 s (375 k-points, spin-polarised, 6 steps) on 16 vCPUs (AMD EPYC), summing to 1.9 min.", "r²SCAN single point with band energies (6 atoms, 882 k-points, bands at 212 k-points, spin-polarised): 19 s on 16 vCPUs (AMD EPYC).", "Together these used 57 vCPU-minutes."]}}